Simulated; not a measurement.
{"formula": "Sc2Co", "space_group": "I4/mcm", "property": "optical response and colour of a metal", "method": {"name": "r²SCAN", "program": "dft", "known_error": "In our tests on 21 metals, its reflectance near 633 nm missed the measured one by 4 percentage points in the median, but by 19 to 28 in copper, TiN and AuAl₂, and in an earlier test by 38 in VN."}, "notes": ["The spectrum is that of independent particles, without local fields or spin–orbit coupling. The free electrons' damping isn't calculated, but taken as 0.1 eV. The transitions between bands are smeared by 0.1 eV, and their lifetimes, which would smooth peaks and dips, are left out.", "A reflectance is a flat surface's at normal incidence, and the colour is that of its mirror reflection in daylight. They and ε are means over polarisations. The film is free-standing and has that mean ε, and the sunlight is AM1.5G. The sphere is far smaller than the wavelength, and a value for a range is a mean over photon energy.", "These are the figures of the magnetic order that is given, and can change much with that order. The plasma energy and colour can be far off if the moments are false.", "The lowest plasmon is taken as the first energy at which ε₁ rises through zero with an ε₂ under 2, or under 5 if that zero is sharp. The strongest peak of energy loss can lie far higher. Over 8 eV ε₁ often grazes zero, so the plasmon can be many eV wide, and another zero could have counted. Its energy hasn't been tested against measurement.", "The remaining notes are on the crystal's structure and ground state.", "r²SCAN puts the magnetic metals Cr, Fe and Co too low in energy beside many of their compounds, so one that has been made can seem unstable, most of all where that element is among its competing phases.", "r²SCAN can give a metal moments that are too large, or that the real one lacks, and can choose the wrong order."], "caution": "The crystal's structure or ground state is in some doubt; see the notes after the results.", "structure": {"cell": {"a": 6.324, "c": 5.623}, "sites": [["Sc", "8h", 0.1799, 0.6799, 0], ["Co", "4a", 0, 0, 0.25]], "relaxed_in": "r²SCAN", "starting_structure": "a measured one from the Crystallography Open Database"}, "values": {"unscreened_plasma_energy_of_free_electrons_eV": 2.42, "least_unscreened_plasma_energy_over_polarisations_eV": 1.61, "polarisation_of_plasmon_and_onset": "across c", "lowest_plasmon_eV": 14.43, "interband_onset_eV": null, "reflectance_percent": {"450 nm": 50, "550 nm": 53, "633 nm": 55, "650 nm": 55}, "permittivity_at_633_nm": {"ε1": -0.5, "ε2": 21}, "interband_ε2": {"0.5 eV": 65, "0.75 eV": 41, "1 eV": 31, "1.25 eV": 28, "1.5 eV": 24, "2 eV": 21, "3 eV": 13, "5 eV": 5.5}, "plasmonic_quality_−ε1/ε2_at_633_nm": 0.02, "colour_CIELAB": {"L*": 78, "a*": 0, "b*": 3, "C*": 3}, "sunlight_absorbed_by_an_opaque_piece_percent": 44, "daylight_through_a_10_nm_film_percent": 24, "width_of_hyperbolic_range_eV": 0.0, "absorption_of_a_small_sphere_in_water_um2_per_um3": {"400 to 700 nm": 16, "700 to 1350 nm": 5.2}, "mean_interband_ε2_from_800_to_2500_nm": 35}, "ground_state": {"method": "r²SCAN", "program": "dft", "energy_above_hull_meV_per_atom": 63, "magnetic_order": "antiferromagnetic"}, "notes_on_the_results": {"notes": ["The free electrons' plasma energy is 2.42 eV (2.7 across c and 1.6 along c). The plasmon is given for light polarised across c, where the crystal conducts best. That polarisation's ε₁ first rises through zero at 0.91 eV, but with an ε₂ of 38 that is too damped to count as a plasmon. The lowest zero that is sharp, or has little loss, is the plasmon at 14.43 eV.", "For light polarised across c, the ε₂ of the transitions between bands is already over 1 at 0.3 eV, the lowest energy that is looked at, so no onset is given. A clear window, in which it stays under 1 just above the plasmon, is looked for only where the plasmon lies under 5 eV.", "At 633 nm, by axis, ε is −0.81 + 19i across c and 0.12 + 25i along c. Depending on the polarisation, it reflects 54% across c and 57% along c, a contrast of 4 points by the unrounded values.", "The absorption of a small sphere of it in water has no strong, clear peak between 0.5 and 5 eV, but rises to 96 μm² per μm³ by 5 eV. The sphere's plasmon needs ε₁ near −3.5 and a small ε₂.", "From 0.97 eV to 1.96 eV, ε₁ is negative for one polarisation and positive for another, and that is the widest of several such stretches. But to count as hyperbolic it has to be larger in size than ε₂ in both, and no such range is 0.05 eV wide. Within that stretch it comes nearest at 1.52 eV, where ε is −3.2 + 23i across c and 9.5 + 25i along c.", "The remaining notes are on the crystal's structure and ground state.", "Learned potentials relaxed some other structures of this formula and put them higher, and DFT didn't calculate them, so one may still be lower."]}, "run_times": {"this_property": ["r²SCAN single point with independent-particle optics (12 atoms, 384 k-points, 126 empty bands, spin-polarised): 26 min on 16 vCPUs (AMD EPYC)."]}}